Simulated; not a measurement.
{"formula": "NaBa4Mn2O9", "space_group": "P321", "property": "relaxed structure and formation energy", "method": {"name": "r²SCAN+U (U = 1.7 eV on Mn)", "program": "dft", "known_error": "On oxides and halides with a U in our tests, it missed measured formation enthalpies by 0.03 eV per atom and volumes by 1% on average. Its competing phases and elements may have used any of our builds. Put on one zero, their energies agreed within 0.13 meV per atom in nine of ten, but about one magnetic run in fifty ended in another state."}, "notes": ["A learned potential took the relaxation's first steps, and DFT finished it. No distortion of lower symmetry was looked for, except any that an order of spins or orbitals brings, so the crystal may be unstable against one.", "The hull is built from a list of measured and predicted phases of these elements, in the same method. Most of those were relaxed by a learned potential and then loosely by DFT, which in a few left the potential's cell as it was.", "The energies of the metals with a U, and of O₂, F₂ and Cl₂, each have a shift that is fitted to measured formation enthalpies.", "The states at the Fermi level are averaged over about 0.1 eV.", "A label such as Na1 counts that element's sites, in the structure's order.", "The formation energy is relative to bcc Na, bcc Ba, Mn's fitted energy and O₂'s fitted energy.", "Our list of phases has no other structure of this formula, so none was compared.", "r²SCAN+U can choose the wrong magnetic order, or give one to a crystal that really has none."], "caution": "Some of these results are doubtful; see the notes after them.", "values": {"formation_energy_eV_per_atom": -2.499, "energy_above_hull_meV_per_atom": 0, "band_gap_eV": 0.0, "states_at_fermi_level_per_eV_per_atom": 0.55, "unenhanced_sommerfeld_coefficient_mJ_per_K2_per_mol_of_atoms": 1.3, "density_g_per_cm3": 5.74, "volume_Å3_per_atom": 14.95, "magnetic_order": "ferromagnetic", "kind_of_order_is_decided_in_this_method": true, "net_moment_μB_per_formula_unit": 5.0, "dimensions_of_bonding": 3, "is_polar": false, "nearest_neighbours_Å": {"Mn–O": 1.81, "Na–O": 2.36, "Ba–O": 2.66}, "neighbours": {"Na1": "6 O at 2.40 Å [distorted NaO₆ trigonal prism]", "Na2": "6 O (3 at 2.36 and 3 at 2.38 Å) [distorted NaO₆ trigonal prism]", "Ba1": "8 O at 2.67 to 2.84 Å", "Ba2": "10 O at 2.78 to 3.03 Å", "Ba3": "9 O at 2.66 to 2.88 Å", "Mn1, Mn2 and Mn3": "6 O at 1.81 to 2.01 Å [MnO₆ octahedron, uneven bonds, angles 79 to 96°]", "O1 and O3": "2 Mn at 1.96 to 2.01 Å (85° apart) and 4 Ba at 2.72 to 2.84 Å", "O2, O4 and O5": "1 Mn at 1.81 to 1.87 Å, 1 Na at 2.36 to 2.40 Å and 4 Ba at 2.66 to 3.03 Å"}, "shortest_distances_of_other_pairs_Å": {"Mn–Mn": 2.65, "Na–Mn": 2.75, "Ba–Mn": 3.33, "Na–Ba": 3.57, "Ba–Ba": 3.69}, "lowest_mixture_of_other_formulas": [{"formula": "Ba4Mn3O10", "space_group": "Cmce", "share_of_atoms": 0.531, "formation_energy_eV_per_atom": -2.608, "structure_is_from": "the Materials Project"}, {"formula": "BaO", "space_group": "Fm-3m", "share_of_atoms": 0.188, "formation_energy_eV_per_atom": -2.833, "structure_is_from": "the Materials Project"}, {"formula": "Na2MnO3", "space_group": "C2/m", "share_of_atoms": 0.188, "formation_energy_eV_per_atom": -1.938, "structure_is_from": "the Materials Project"}, {"formula": "BaO2", "space_group": "I4/mmm", "share_of_atoms": 0.094, "formation_energy_eV_per_atom": -2.186, "structure_is_from": "the Materials Project"}], "energy_above_that_mixture_meV_per_atom": -14}, "structure": {"cell": {"a": 10.047, "c": 8.206}, "sites": [["Na", "1a", 0, 0, 0], ["Na", "2d", "1/3", "2/3", 0.2437], ["Ba", "3e", 0.3553, 0, 0], ["Ba", "3f", 0.3259, 0, 0.5], ["Ba", "6g", 0.0238, 0.6879, 0.746], ["Mn", "2c", 0, 0, 0.3385], ["Mn", "2d", "1/3", "2/3", 0.5785], ["Mn", "2d", "1/3", "2/3", 0.9067], ["O", "3f", 0.8558, 0, 0.5], ["O", "6g", 0.0074, 0.1619, 0.219], ["O", "6g", 0.1815, 0.5257, 0.7451], ["O", "6g", 0.1823, 0.673, 0.4643], ["O", "6g", 0.1837, 0.6791, 0.0289]], "relaxed_in": "r²SCAN+U (U = 1.7 eV on Mn)", "before_relaxation": {"source": "a calculated one from the Materials Project", "space_group": "P321", "cell": {"a": 10.175, "c": 8.406}, "sites": [["Na", "1a", 0, 0, 0], ["Na", "2d", "1/3", "2/3", 0.2439], ["Ba", "3e", 0.3533, 0, 0], ["Ba", "3f", 0.3265, 0, 0.5], ["Ba", "6g", 0.0224, 0.6868, 0.7456], ["Mn", "2c", 0, 0, 0.3403], ["Mn", "2d", "1/3", "2/3", 0.5852], ["Mn", "2d", "1/3", "2/3", 0.9044], ["O", "3f", 0.8548, 0, 0.5], ["O", "6g", 0.0086, 0.164, 0.2191], ["O", "6g", 0.1797, 0.5241, 0.7443], ["O", "6g", 0.1811, 0.6726, 0.4615], ["O", "6g", 0.182, 0.6787, 0.0277]]}}, "notes_on_the_results": {"notes": ["Through its 6 O, each Na shares faces with 2 Mn, edges with 9 Ba, and corners with 6 Ba. Through its 8 O, Ba1 shares faces with 4 Ba and 2 Mn, edges with 3 Na and 4 Ba, and corners with 4 Ba and 4 Mn. Through its 10 O, Ba2 shares faces with 6 Ba and 4 Mn, edges with 2 Na and 2 Ba, and corners with 2 Na, 6 Ba and 2 Mn. Through its 9 O, Ba3 shares faces with 6 Ba and 3 Mn, edges with 2 Na and 2 Ba, and corners with 2 Na, 4 Ba and 3 Mn. Through its 6 O, each Mn shares faces with 1 Na, 6 Ba and 1 Mn, and corners with 6 Ba.", "The relaxed crystal is itself among the listed phases, one from the Materials Project, and the Materials Project or the COD lists a sample in its space group.", "The Mn ions lie on a symmetry axis and, by a rough count from the net moment, may have their d level partly filled. Uniform strains that split it led to no clearly lower state, but no run started from a Jahn–Teller distortion that alternates from ion to ion. So r²SCAN+U could have missed a gap that needs such a distortion, or an order of the orbitals or charges.", "Occupations of the d shells' natural orbitals, out of 1 for each spin, with U = 1.7 eV on Mn: Mn1, majority 0.98 × 2, 0.95, 0.51 × 2 and minority 0.33 × 2, 0.15, 0.14 × 2; Mn2, majority 0.98 × 2, 0.87, 0.51 × 2 and minority 0.34 × 2, 0.17, 0.16 × 2; Mn3, majority 0.98 × 2, 0.96, 0.51 × 2 and minority 0.33 × 2, 0.15, 0.14 × 2.", "The electrons with a U may settle in several states, and this is the lowest that a search found in this cell.", "Its Fermi level lies about 0.2 eV below a gap of about 2.7 eV, with 3 holes between them for every 48 atoms.", "The crystal comes out as a metal with its U, which suits insulators: a U favours moments, and an order of charges or orbitals that would open a gap can be missed."]}, "run_times": {"relaxation_and_ground_state": ["The learned potential PET-OMat, first guess at the structure, which DFT may not use (48 atoms): 9 s on 4 vCPUs (Intel Xeon).", "r²SCAN+U single point, 55 runs: from 24 s (48 atoms, 48 k-points, light settings) to 11 min (96 atoms, 90 k-points, spin-polarised) on 16 vCPUs, summing to 78 min.", "r²SCAN+U single point, 6 runs (48 atoms, 9 k-points, spin-polarised, light settings): 29 to 46 s each on 4 vCPUs (AMD EPYC), summing to 4.0 min.", "r²SCAN+U search for the lowest filling of the orbitals, 2 runs (48 atoms, 9 k-points, spin-polarised, light settings): 76 s to 2.8 min each on 4 vCPUs (AMD EPYC).", "r²SCAN+U relaxation, 3 runs (spin-polarised): from 1.8 min (48 atoms, 80 k-points, 5 steps) to 6.5 min (96 atoms, 36 k-points, 5 steps) on 16 vCPUs (AMD EPYC), summing to 11 min.", "r²SCAN+U single point with band energies, 2 runs (48 atoms, 180 k-points, spin-polarised): 2.1 min (bands at 20 k-points) and 3.0 min (bands at 51 k-points) on 16 vCPUs (AMD EPYC).", "Together these used 26 vCPU-hours."]}}